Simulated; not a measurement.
{"formula": "Cu2Au3", "space_group": "C2/m", "property": "Mössbauer parameters", "of": {"nucleus": "197Au"}, "method": {"name": "r²SCAN", "program": "dft", "known_error": "Those of linear gold(I) were 11 to 38% too small, and those of square-planar gold(III) up to 1.9 mm/s off, most of all where the measured one is near zero."}, "notes": ["Spin–orbit coupling is left out, which can move the gradients at and beside Au. In our tests it moved some heavy elements' by next to nothing, and Bi's in Bi₂Se₃ by over half."], "caution": "The crystal's structure or ground state is in some doubt; see the notes after the results.", "structure": {"cell": {"a": 8.506, "b": 4, "c": 5.944, "beta": 131.05}, "sites": [["Cu", "4i", 0.4082, 0, 0.2113], ["Au", "2a", 0, 0, 0], ["Au", "4i", 0.2044, 0, 0.6239]], "relaxed_in": "r²SCAN", "starting_structure": "a calculated one from the Alexandria database"}, "values": {"sites": {"Au1": {"isomer_shift_mm_per_s": null, "quadrupole_splitting_mm_per_s": 0.88, "Vzz_1e21_V_per_m2": 8.33, "asymmetry": 0.01, "Vzz_axis": "at 48° to its shortest bond (to Cu)"}, "Au2": {"isomer_shift_mm_per_s": null, "quadrupole_splitting_mm_per_s": -0.49, "Vzz_1e21_V_per_m2": -4.41, "asymmetry": 0.58, "Vzz_axis": "at 75° to its shortest bond (to Cu)"}}}, "ground_state": {"method": "r²SCAN", "program": "dft", "energy_above_hull_meV_per_atom": 23, "magnetic_order": "none"}, "notes_on_the_results": {"notes": ["The parameters are for atoms at rest. Velocities are for the γ ray of 77.3 keV. The splitting has the sign of eQVzz, for the ground level's tabulated quadrupole moment Q of +547 mb (Stone, IAEA, INDC(NDS)-0833, 2021). A site's number counts its element's sites in the structure's order.", "At Au1 the isomer shift comes out as +0.77 mm/s.", "At Au2 the isomer shift comes out as +1.00 mm/s.", "By Löwdin's projections in the DFT code, Au1's d orbitals hold 9.77 electrons, and dxy + dx²−y² − (dxz + dyz)/2 − dz² is −0.02, with z along the axis of Vzz; Au2's d orbitals hold 9.77 electrons, and dxy + dx²−y² − (dxz + dyz)/2 − dz² is +0.01, with z along the axis of Vzz. These counts move charge from anions to cations, so they compare only between sites with like neighbours, and to about 0.03 electron. A positive imbalance makes Vzz more positive, but uneven p orbitals, which aren't counted, often outweigh it.", "The isomer shift is against a source in Pt, from the density at the nucleus by a straight line that is fitted to the measured shifts of 12 sites. It misses those by nearly a fifth of their range, so the shift isn't given as a value.", "The remaining notes are on the crystal's structure and ground state.", "Another structure of this formula, one from Alexandria in space group I4/mmm, lies 23 meV per atom below the crystal."]}, "run_times": {"this_property": ["r²SCAN single point with electric field gradients (5 atoms, 5,250 k-points): 76 s on 16 vCPUs (Intel Xeon).", "r²SCAN single point with electric field gradients on a coarser k-mesh as a check (5 atoms, 2,592 k-points): 88 s on 4 vCPUs (Intel Xeon).", "r²SCAN single point (5 atoms, 1,152 k-points): 56 s on 4 vCPUs (Intel Xeon).", "Together these used 30 vCPU-minutes."]}}